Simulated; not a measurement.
{"formula": "Ta5Ge3B", "space_group": "P6_3/mcm", "property": "relaxed structure and formation energy", "method": {"name": "r²SCAN", "program": "dft", "known_error": "On alloys and other crystals with few anions or none in our tests, it missed measured formation enthalpies by 0.05 eV per atom and volumes by 1.5% on average. Its competing phases and elements may have used one too. Put on one zero, their energies agreed within 0.13 meV per atom in nine of ten, but about one magnetic run in fifty ended in another state."}, "notes": ["A learned potential took the relaxation's first steps, and DFT finished it. No distortion of lower symmetry was looked for, except any that an order of spins or orbitals brings, so the crystal may be unstable against one.", "The values with spin–orbit coupling rest on a further run, with no atom moved. All the others leave it out.", "The hull is built from a list of measured and predicted phases of these elements, in the same method. Most of those were relaxed by a learned potential and then loosely by DFT, which in a few left the potential's cell as it was.", "In our tests the cohesive energies of 22 transition metals missed by 0.4 eV per atom on average, and a compound carries its elements' errors in proportion.", "The states at the Fermi level are averaged over about 0.1 eV.", "A label such as Ta1 counts that element's sites, in the structure's order.", "The formation energy is relative to bcc Ta, diamond Ge and α-rhombohedral B.", "Our list of phases has no other structure of this formula, so none was compared."], "values": {"formation_energy_eV_per_atom": -0.497, "energy_above_hull_meV_per_atom": 12, "cohesive_energy_eV_per_atom": 6.9, "band_gap_eV": 0.0, "states_at_fermi_level_per_eV_per_atom": 0.43, "unenhanced_sommerfeld_coefficient_mJ_per_K2_per_mol_of_atoms": 1.01, "density_g_per_cm3": 13.81, "volume_Å3_per_atom": 15.14, "magnetic_order": "none", "formation_energy_with_spin_orbit_eV_per_atom": -0.502, "band_gap_with_spin_orbit_eV": 0.0, "states_at_fermi_level_with_spin_orbit_per_eV_per_atom": 0.43, "dimensions_of_bonding": 3, "is_polar": false, "nearest_neighbours_Å": {"Ta–B": 2.3, "Ta–Ta": 2.66, "Ta–Ge": 2.69}, "neighbours": {"Ta1": "8 Ta (2 at 2.66 and 6 at 3.25 Å) and 6 Ge at 2.70 Å", "Ta2": "2 B at 2.30 Å (71° apart), 5 Ge (2 at 2.69, 1 at 2.72 and 2 at 2.93 Å) and 10 Ta (6 at 3.25 and 4 at 3.26 Å)", "Ge": "9 Ta at 2.69 to 2.93 Å and 2 Ge at 3.06 Å", "B": "6 Ta at 2.30 Å [BTa₆ octahedron]"}, "lowest_mixture_of_other_formulas": [{"formula": "Ta10Ge6B", "space_group": "P-31m", "share_of_atoms": 0.84, "formation_energy_eV_per_atom": -0.477, "structure_is_by_analogy": true}, {"formula": "TaB", "space_group": "Cmcm", "share_of_atoms": 0.123, "formation_energy_eV_per_atom": -0.884, "structure_is_from": "the Materials Project"}, {"formula": "Ge", "share_of_atoms": 0.037}], "energy_above_that_mixture_meV_per_atom": 12}, "structure": {"cell": {"a": 7.687, "c": 5.326}, "sites": [["Ta", "4d", "1/3", "2/3", 0], ["Ta", "6g", 0.244, 0, 0.25], ["Ge", "6g", 0.5984, 0, 0.25], ["B", "2b", 0, 0, 0]], "relaxed_in": "r²SCAN", "before_relaxation": {"source": "a calculated one from the Materials Project", "space_group": "P6_3/mcm", "cell": {"a": 7.686, "c": 5.34}, "sites": [["Ta", "4d", "1/3", "2/3", 0], ["Ta", "6g", 0.2436, 0, 0.25], ["Ge", "6g", 0.5986, 0, 0.25], ["B", "2b", 0, 0, 0]]}}, "notes_on_the_results": {"notes": ["The relaxed crystal is itself among the listed phases, one from the Materials Project, and the Materials Project or the COD lists a sample in its space group.", "No lower state came from starting with parallel spins."]}, "run_times": {"relaxation_and_ground_state": ["r²SCAN single point, 5 runs (18 atoms): from 10 s (175 k-points, light settings) to 22 s (175 k-points, spin-polarised, light settings) on 4 vCPUs, summing to 86 s.", "r²SCAN relaxation (18 atoms, 175 k-points, 5 steps): 17 s on 4 vCPUs (AMD EPYC 9R45).", "r²SCAN single point with band energies (18 atoms, 200 k-points, bands at 104 k-points): 24 s on 4 vCPUs (AMD EPYC 9R45).", "r²SCAN single point with density of states (18 atoms, 96 k-points, 768-point k-mesh for the density of states): 27 s on 16 vCPUs (AMD EPYC).", "r²SCAN+SOC single point with density of states (18 atoms, 96 k-points, 768-point k-mesh for the density of states): 4 s on one H100 GPU.", "Together these used 16 vCPU-minutes and 4 s of an H100."]}}